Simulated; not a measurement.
{"property": "hyperfine couplings of a paramagnetic defect, as ESR and ENDOR would see them", "host": "rutile SnO₂", "formula": "SnO2", "defect": "Hg on a site of Sn", "symbol": "Hg_Sn", "charge": -1, "spin_S": "1/2", "method": "Every coupling is calculated by DFT, and not measured, in the plane-wave PAW program VASP 6.6.1 (a patched build), with the tensors as in Szász, Hornos, Marsman and Gali (Phys. Rev. B 88, 075202). Each is under its method's name: the screened hybrid HSE06; DD-PBE0, an unscreened hybrid with a share of 1/ε∞ = 0.243 of exact exchange (with ε∞ from r²SCAN in our DFT code); the meta-GGA r²SCAN; or the GGA PBEsol. With less exact exchange a trapped carrier tends to spread further. The cell has 120 sites, on r²SCAN's lattice from our DFT code, with one mean-value k-point, a cutoff of 400 eV and the PAW files Hg, O and Sn_d_GW. The starting structure and the spin came from an earlier search over sites, shapes and spins, in r²SCAN and HSE06 in our DFT code. HSE06 relaxed it at that spin, aiming at forces under 0.05 eV/Å. Each method was then made self-consistent at that one structure and spin, from HSE06's orbitals. To show the one k-point's error, which is probably smaller in the hybrids, PBEsol was also run on a 2×2×2 Monkhorst–Pack mesh. The contact term includes VASP's perturbative term for the core's polarisation at O, which VASP finds with a GGA's potential in every method. It leaves out the frozen core's polarisation at Hg and Sn. The calculation is scalar-relativistic, with no spin–orbit coupling, and so has no g shift and no orbital term. It has no vibrations either. Nuclear spins, moments and abundances are from EasySpin's table, after Stone (IAEA INDC(NDS)-0658 and 0650).", "lab_check": "For nuclei other than transition-metal guests' own, the method passed its check against 73 measured couplings of 45 centres: HSE06's median error in a coupling's size was 7%, with 65 within 30%. DD-PBE0's was 7%, r²SCAN's 10% and PBEsol's 19%. HSE06's median error in 16 measured quadrupole couplings' sizes was 8%, and 58 of 71 centres had the point group of their source's model. Signs weren't checked, and many of the measured values were read from abstracts or from others' tables. Another 8 measured centres have no finished calculation.", "known_error": "In tests in HSE06 on a few centres, the largest coupling of the atom with the most spin changed by up to 7% in a cell twice as large (5 centres, in SiC, AlN, Si₃N₄ and HfO₂), by up to 3% with a higher cutoff and finer grids (9 centres), and by under 1% when relaxed further (10). In the first two of those tests, weaker couplings changed by up to 11% and 6%. All of those were at the Γ point. For five more centres in smaller cells of InGaZnO₄, In₂O₃ and ZnO, three of them at a mean-value point, the higher cutoff and finer grids changed none by over 4%. In narrower gaps the spin reaches further, and the errors are larger: for Se⁺ in Si, in PBEsol, 512 sites on a mesh changed the nearest Si's coupling by about 20%, and a weaker one by over a factor of two. Each PAW file was tested on a few small radicals or free ions, against all-electron X2C in PySCF in the same functional, with the coupling's operator by our own code. Each isotope below has VASP's error in a for the worst test with s-like spin, and for the worst with pure p or d spin, whose a comes from polarisation alone, where there was such a test. Those errors are percentages of the all-electron HSE06 value, and a positive one lies on the side away from zero. With p or d spin, much of r²SCAN's and PBEsol's difference from HSE06 in a is this error in the core's treatment, so b and the atoms' spins compare the functionals more fairly. The field gradients weren't tested in that way. Quadrupole couplings of B, Zn, Ga, Ge and In may be somewhat off. Searching 47 defects again, with three times the random moves, found a state that was over 0.1 eV lower at 5 of their 154 stable charges (3%), all in oxides.", "definitions": "Couplings are for H = S·A·I, with the state's whole spin S, and include the sign of the isotope's magnetic moment. The isotropic part a is the contact term. The axial part b is half of the dipolar principal value of largest size, so an axial tensor has a + 2b along its axis and a − b across it. At g = 2, 28.0 MHz splits a line by 1 mT. Vzz is the electric field gradient's principal value of largest size, and η is |Vxx − Vyy|/|Vzz|. In the methods other than HSE06, b and Vzz are from the principal values whose axes lie nearest to HSE06's. An atom's spin is the net spin, in electrons, of all the space that is nearer to it than to any other atom, so a vacancy's is shared among its neighbours. The parts by angular momentum are those within its PAW sphere, which misses much of a diffuse orbital and can take in some of a neighbour's. Places are in Å from the defect's middle. They and the axes are in the Cartesian frame of the primitive cell below. A small v is a vacancy.", "notes": ["The a of Hg is rough here, as it leaves out the core's polarisation. VASP's term for that is 37% of it in HSE06, 38% of it in DD-PBE0, 48% of it in r²SCAN and 86% of it in PBEsol."], "structure_in_HSE06": {"in_words": "One Hg lies on a 6-fold site of Sn, with 6 O at 2.14 to 2.31 Å.", "atoms_as_element_x_y_z_spin": ["Hg 0.00 0.00 0.00 0.28", "O 1.51 1.51 0.00 0.15", "O -1.51 -1.51 0.00 0.15", "O -0.94 0.94 1.72 0.17", "O 0.94 -0.94 -1.72 0.17", "O -1.00 1.00 -1.82 -0.01", "O 1.00 -1.00 1.82 -0.01"]}, "spin_on_all_atoms_by_element": {"HSE06": {"Hg": 0.28, "O": 0.71, "Sn": 0.0}, "DD-PBE0": {"Hg": 0.28, "O": 0.71, "Sn": 0.0}, "r²SCAN": {"Hg": 0.27, "O": 0.72, "Sn": 0.01}, "PBEsol": {"Hg": 0.26, "O": 0.72, "Sn": 0.02}, "PBEsol on the mesh": {"Hg": 0.26, "O": 0.72, "Sn": 0.01}}, "isotopes": {"¹⁹⁹Hg": {"I": "1/2", "γ/2π_MHz/T": 7.712, "natural_abundance_percent": 16.87, "tests_on_radicals": {"with s-like spin": {"all_electron_a_in_HSE06_MHz": 6331, "VASP's_error_percent": {"HSE06": 7, "r²SCAN": 8, "PBEsol": 13}}, "VASP's_error_in_b_in_HSE06_percent": 9}}, "¹⁷O": {"I": "5/2", "γ/2π_MHz/T": -5.774, "Q_barn": -0.0256, "natural_abundance_percent": 0.038, "tests_on_radicals": {"with s-like spin": {"all_electron_a_in_HSE06_MHz": -275, "VASP's_error_percent": {"HSE06": 3, "r²SCAN": 15, "PBEsol": 6}}, "with pure p spin": {"all_electron_a_in_HSE06_MHz": -58.8, "VASP's_error_percent": {"HSE06": 5, "r²SCAN": 69, "PBEsol": 19}}, "VASP's_error_in_b_in_HSE06_percent": 2}}, "¹¹⁹Sn": {"I": "1/2", "γ/2π_MHz/T": -15.966, "natural_abundance_percent": 8.59, "tests_on_radicals": {"with s-like spin": {"all_electron_a_in_HSE06_MHz": -4108, "VASP's_error_percent": {"HSE06": -2, "r²SCAN": -3, "PBEsol": 4}}, "with pure p spin": {"all_electron_a_in_HSE06_MHz": -1134, "VASP's_error_percent": {"HSE06": -9, "r²SCAN": -22, "PBEsol": 8}}, "VASP's_error_in_b_in_HSE06_percent": 0}}}, "about_the_shells": "No symmetry was imposed on the runs. The approximate point group has those of the crystal's operations that keep the nearby atoms within 0.07 Å (0.2 Å in a flexible network, if its bonds match), and the main spins and their couplings within 15%, in HSE06 or on a mesh if one was run. Spins and tensors are averaged over it, since the supercell and its k-point often have less symmetry than the defect. Where they split like nuclei by more than that, the group found is too low. A shell is the nuclei of one element that lie about as far from the defect's middle and whose principal values match within about 5% of the largest, by symmetry or by chance. Its values are their mean, and its place, neighbours and axis are those of one of them. Only the defect's own atoms, those with the most spin and the most strongly coupled are given, and none that lies nearly as close to the defect's image in the next cell. The values are for one frozen structure, whose spin can be gathered on fewer atoms than ESR finds. A real centre that hops or tunnels between like distortions shows their average, and one on another of the host's sites may differ.", "approximate_point_group": "C2h", "shells": [{"nucleus": "¹⁹⁹Hg", "count": 1, "role": "the defect's own and the one with the most spin in HSE06", "place_Å": "0.00 0.00 0.00", "neighbours": "6 O at 2.14 to 2.31 Å", "spin_on_each_atom": {"HSE06": 0.282, "DD-PBE0": 0.284, "r²SCAN": 0.273, "PBEsol": 0.263, "PBEsol on the mesh": 0.263}, "spin_in_its_sphere_in_HSE06": {"s": -0.025, "p": -0.018, "d": 0.308}, "isotropic_a_MHz": {"HSE06": -1667, "DD-PBE0": -1638, "r²SCAN": -1197, "PBEsol": -612, "PBEsol on the mesh": -619}, "axial_b_MHz": {"HSE06": -168, "DD-PBE0": -169, "r²SCAN": -161, "PBEsol": -156, "PBEsol on the mesh": -156}, "principal_values_in_HSE06_MHz": [-2003, -1528, -1470], "axis_of_b_in_HSE06": "0.56 -0.56 0.62"}, {"nucleus": "¹⁷O", "count": 2, "place_Å": "1.51 1.51 0.00", "from_the_nearest_atom_with_the_most_spin_Å": 2.14, "neighbours": "2 Sn at 2.03 Å and 1 Hg at 2.14 Å", "spin_on_each_atom": {"HSE06": 0.155, "DD-PBE0": 0.154, "r²SCAN": 0.153, "PBEsol": 0.145, "PBEsol on the mesh": 0.142}, "spin_in_its_sphere_in_HSE06": {"s": 0.01, "p": 0.136}, "isotropic_a_MHz": {"HSE06": -72.3, "DD-PBE0": -72.2, "r²SCAN": -77.1, "PBEsol": -62.9, "PBEsol on the mesh": -60.0}, "core's_part_of_a_in_HSE06_MHz": 21.4, "axial_b_MHz": {"HSE06": -25.8, "DD-PBE0": -25.8, "r²SCAN": -25.0, "PBEsol": -22.8, "PBEsol on the mesh": -22.3}, "principal_values_in_HSE06_MHz": [-124, -47.0, -46.0], "axis_of_b_in_HSE06": "0.71 0.71 0.00", "quadrupole_coupling_eQVzz/h_MHz": {"HSE06": 8.01, "DD-PBE0": 7.99, "r²SCAN": 7.74, "PBEsol": 7.85, "PBEsol on the mesh": 7.77}, "η_in_HSE06": 0.34}, {"nucleus": "¹⁷O", "count": 2, "place_Å": "-0.94 0.94 1.72", "from_the_nearest_atom_with_the_most_spin_Å": 2.18, "neighbours": "2 Sn at 2.03 Å and 1 Hg at 2.18 Å", "spin_on_each_atom": {"HSE06": 0.174, "DD-PBE0": 0.173, "r²SCAN": 0.167, "PBEsol": 0.158, "PBEsol on the mesh": 0.162}, "spin_in_its_sphere_in_HSE06": {"s": 0.008, "p": 0.151}, "isotropic_a_MHz": {"HSE06": -54.5, "DD-PBE0": -54.3, "r²SCAN": -58.0, "PBEsol": -40.2, "PBEsol on the mesh": -42.3}, "core's_part_of_a_in_HSE06_MHz": 24.4, "axial_b_MHz": {"HSE06": -29.0, "DD-PBE0": -28.9, "r²SCAN": -27.3, "PBEsol": -24.7, "PBEsol on the mesh": -25.4}, "principal_values_in_HSE06_MHz": [-112, -25.9, -25.2], "axis_of_b_in_HSE06": "-0.38 0.38 0.84", "quadrupole_coupling_eQVzz/h_MHz": {"HSE06": 7.97, "DD-PBE0": 7.94, "r²SCAN": 7.63, "PBEsol": 7.72, "PBEsol on the mesh": 7.71}, "η_in_HSE06": 0.23}, {"nucleus": "¹¹⁹Sn", "count": 2, "place_Å": "0.02 -0.02 3.22", "from_the_nearest_atom_with_the_most_spin_Å": 3.22, "neighbours": "6 O at 1.97 to 2.08 Å", "spin_on_each_atom": {"HSE06": -0.001, "DD-PBE0": -0.001, "r²SCAN": 0.0, "PBEsol": 0.0, "PBEsol on the mesh": 0.0}, "spin_in_its_sphere_in_HSE06": {"s": -0.002, "p": -0.001, "d": 0.001}, "isotropic_a_MHz": {"HSE06": 71.3, "DD-PBE0": 70.2, "r²SCAN": 67.6, "PBEsol": 45.7, "PBEsol on the mesh": 42.9}, "axial_b_MHz": {"HSE06": -0.63, "DD-PBE0": -0.62, "r²SCAN": -0.73, "PBEsol": -1.1, "PBEsol on the mesh": -1.04}, "principal_values_in_HSE06_MHz": [72.1, 71.8, 70.1], "axis_of_b_in_HSE06": "-0.58 0.58 0.58"}, {"nucleus": "¹¹⁹Sn", "count": 2, "caution": "Some of these results are doubtful; see the notes after them.", "place_Å": "-2.38 2.37 1.59", "from_the_nearest_atom_with_the_most_spin_Å": 3.72, "neighbours": "6 O at 2.03 to 2.08 Å", "spin_on_each_atom": {"HSE06": 0.0, "DD-PBE0": 0.001, "r²SCAN": 0.001, "PBEsol": 0.001, "PBEsol on the mesh": 0.002}, "spin_in_its_sphere_in_HSE06": {"s": -0.001, "d": 0.002, "f": 0.001}, "isotropic_a_MHz": {"HSE06": 49.7, "DD-PBE0": 48.2, "r²SCAN": 39.0, "PBEsol": 9.9, "PBEsol on the mesh": -0.15}, "axial_b_MHz": {"HSE06": -3.14, "DD-PBE0": -3.17, "r²SCAN": -2.93, "PBEsol": -3.48, "PBEsol on the mesh": -3.65}, "principal_values_in_HSE06_MHz": [53.4, 52.2, 43.4], "axis_of_b_in_HSE06": "-0.68 0.68 -0.29", "notes_on_the_results": {"caution": ["Between the one k-point and the mesh, PBEsol differs by over a third in this shell's largest hyperfine coupling, so every method is rough there."]}}, {"nucleus": "¹¹⁹Sn", "count": 4, "caution": "Some of these results are doubtful; see the notes after them.", "place_Å": "2.38 2.39 -1.61", "from_the_nearest_atom_with_the_most_spin_Å": 3.74, "neighbours": "6 O at 2.03 to 2.08 Å", "spin_on_each_atom": {"HSE06": 0.001, "DD-PBE0": 0.001, "r²SCAN": 0.001, "PBEsol": 0.002, "PBEsol on the mesh": 0.002}, "spin_in_its_sphere_in_HSE06": {"s": -0.001, "d": 0.003, "f": 0.001}, "isotropic_a_MHz": {"HSE06": 39.6, "DD-PBE0": 38.0, "r²SCAN": 14.9, "PBEsol": -30.7, "PBEsol on the mesh": -20.1}, "axial_b_MHz": {"HSE06": -4.38, "DD-PBE0": -4.43, "r²SCAN": -4.35, "PBEsol": -5.1, "PBEsol on the mesh": -5.04}, "principal_values_in_HSE06_MHz": [44.4, 43.5, 30.8], "axis_of_b_in_HSE06": "-0.32 -0.33 0.89", "notes_on_the_results": {"caution": ["Between the one k-point and the mesh, PBEsol differs by over a third in this shell's largest hyperfine coupling, so every method is rough there."]}}, {"nucleus": "¹¹⁹Sn", "count": 2, "place_Å": "4.76 4.76 0.00", "from_the_nearest_atom_with_the_most_spin_Å": 6.73, "neighbours": "6 O at 2.05 to 2.07 Å", "spin_on_each_atom": {"HSE06": 0.001, "DD-PBE0": 0.001, "r²SCAN": 0.002, "PBEsol": 0.002, "PBEsol on the mesh": 0.002}, "spin_in_its_sphere_in_HSE06": {"p": 0.001, "d": 0.001}, "isotropic_a_MHz": {"PBEsol": -57.9, "PBEsol on the mesh": -44.8}, "axial_b_MHz": {"HSE06": -2.51, "DD-PBE0": -2.52, "r²SCAN": -2.92, "PBEsol": -3.39, "PBEsol on the mesh": -3.43}, "principal_values_in_HSE06_MHz": [-18.3, -10.9, -10.6], "axis_of_b_in_HSE06": "0.71 0.71 0.00"}, {"nucleus": "¹⁷O", "count": 2, "place_Å": "3.31 3.31 0.00", "from_the_nearest_atom_with_the_most_spin_Å": 4.69, "neighbours": "3 Sn at 2.05 to 2.08 Å", "spin_on_each_atom": {"HSE06": 0.018, "DD-PBE0": 0.018, "r²SCAN": 0.02, "PBEsol": 0.022, "PBEsol on the mesh": 0.022}, "spin_in_its_sphere_in_HSE06": {"s": 0.001, "p": 0.015}, "isotropic_a_MHz": {"HSE06": -8.6, "DD-PBE0": -8.64, "r²SCAN": -11.0, "PBEsol": -11.1, "PBEsol on the mesh": -10.3}, "core's_part_of_a_in_HSE06_MHz": 2.45, "axial_b_MHz": {"HSE06": -3.17, "DD-PBE0": -3.15, "r²SCAN": -3.51, "PBEsol": -3.65, "PBEsol on the mesh": -3.54}, "principal_values_in_HSE06_MHz": [-14.9, -5.43, -5.41], "axis_of_b_in_HSE06": "0.71 0.71 0.00", "quadrupole_coupling_eQVzz/h_MHz": {"HSE06": 6.61, "DD-PBE0": 6.59, "r²SCAN": 6.37, "PBEsol": 6.54, "PBEsol on the mesh": 6.49}, "η_in_HSE06": 0.13}], "agreement_between_methods": {"about": "Each is against HSE06. The overlap is 1 − Σ|s − s′|/Σ(|s| + |s′|) over all atoms, and is 1 where their spins are the same. The counts and the mean are over the shells above that have a principal value of 5 MHz or more in HSE06, and the mean is of the changes' sizes, in the principal value whose axis lies nearest to that of HSE06's largest. DD-PBE0 has nearly HSE06's share of exact exchange in this host, so their agreement is little test.", "DD-PBE0": {"overlap_of_the_atoms'_spins": 1.0, "shells_with_the_same_sign_of_a": "8 of 8", "same_strongest_shell": true, "mean_change_in_the_largest_principal_value_percent": 2}, "r²SCAN": {"overlap_of_the_atoms'_spins": 0.97, "shells_with_the_same_sign_of_a": "8 of 8", "same_strongest_shell": true, "mean_change_in_the_largest_principal_value_percent": 30}, "PBEsol": {"overlap_of_the_atoms'_spins": 0.93, "shells_with_the_same_sign_of_a": "7 of 8", "same_strongest_shell": true, "mean_change_in_the_largest_principal_value_percent": 79}}, "host_crystal": {"space_group": "P4_2/mnm", "primitive_cell_Å": ["0.0000 0.0000 3.2007", "4.7596 0.0000 0.0000", "0.0000 4.7596 0.0000"], "supercell_matrix": [[-2, 2, -1], [2, -1, -2], [-2, -2, 1]], "nearest_image_Å": 12.4}, "run_times": ["a rough start in PBEsol or PBEsol+U, an HSE06 relaxation, and the couplings in HSE06 and then in the three other methods, and in PBEsol on a mesh, in VASP (120 atoms): 14,041 s on 16 vCPUs (AMD EPYC)."]}